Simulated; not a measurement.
{"defect": "a vacancy of O", "passivant": "H", "place": "5.0 Å into the amorphous Al₂O₃ from interface 1, amorphous HfO₂ under amorphous Al₂O₃", "stack": "amorphous HfO₂ on amorphous Al₂O₃", "series": ["the passivants of one O vacancy (at O63, a vacancy of O) in a stack of amorphous HfO₂ on amorphous Al₂O₃, by the passivant", "H at the O vacancy of amorphous Al₂O₃ in a stack of amorphous HfO₂ on amorphous Al₂O₃, by its depth at interface 1, amorphous HfO₂ under amorphous Al₂O₃"], "model": "The clean cell has 250 atoms and is 11.0 × 11.0 Å in the plane. It repeats 12 Å of amorphous HfO₂ and 11 Å of amorphous Al₂O₃, with no vacuum. The periodic stack has 12 Å of amorphous HfO₂ and 11 Å of amorphous Al₂O₃, with two abrupt interfaces and no hydrogen. Both glasses were melted and quenched together, with walls to keep their cations from mixing, on the learned potential NEP89, and then annealed on the learned potential PET-MAD, while a restraint kept the layers from polarising along the normal. This one was chosen from 8 that r²SCAN relaxed, by their energies, gaps, built-in fields and odd coordinations. r²SCAN aged it by keeping whichever of 210 local disturbances lowered it, and relaxed its atoms and its period at a fixed area. It is one model of many possible local structures.", "method": "Plane-wave PAW DFT in our DFT code, with waves that fade out about a cutoff of 510 eV and end at 561, the one k-point (¼, ¼, ¼) and 0.01 eV of Gaussian smearing. The meta-GGA r²SCAN and the screened hybrid HSE06 each relaxed all the atoms, at a fixed lattice. The learned potential PET-MAD, which knows no charge, relaxed 50 starts of the bare defect and 44 with the passivant, and proposed their forms. Rough neutral single points, and then the relaxed states' orbitals, suggested which charges could be stable with the Fermi level between about -0.2 and 5.7 eV on HSE06's scale below. No charge past ±4 was tried, nor past ±2 in a cell that differs from the clean one only by an O atom or an added H. r²SCAN relaxed the likeliest forms, and any that were built by rule, with the charge +2, +1, 0, −1 or −2 when bare and +3, +2, +1, 0 or −1 with the passivant. In each charge that the bare defect or the passivated one held, it also relaxed any new form among the lowest two that another learned potential found from those forms and 32 or more distortions. For the bare and the passivated defect that search had two rounds, whose starts and forms are counted together, repeats included. The second had more and other distortions, and handed up to twice as many forms to r²SCAN. Since the first binding energies suggested that the two cells had settled differently, each was then also started from the other's stable states, with the passivant taken out or put in as ions. HSE06 relaxed the lowest of them, and further starts. Each charge's lowest state was then solved again with a free spin and a search for lower electronic states. A charge counts only if it stays at the defect, and its periodic images are removed by this study's own solution of Komsa and Pasquarello's model for layered dielectrics. The single points are only of the charges that HSE06 holds. So small a cell can't show a shallow level. A layer's band edges are calculated apart, in the same functional on a k-mesh, and lined up by the potential at its inner atoms. They are the bulk material's, and lack a thin layer's confinement, though a monolayer's are those of the lone sheet. A crystal's have r²SCAN's shift from spin–orbit coupling, which nothing else has, and a glass's lie in the tails of its bands. No energy has vibrations or temperature.", "known_errors": "Against 10 measured activation energies of H₂'s reaction with dangling bonds and of the H's loss, with zero-point terms, HSE06 was 0.35 eV off on average (16% of their size). That missed our marks, but beat predicting no change between like cases. The others' mean misses were: HISS 0.36 eV (17%), r²SCAN 0.39 eV (18%). At the Si and Ge of a channel, its barriers counted from H₂ in the gas were on average 0.33 eV too low (21%), and its energies to free an H atom 0.48 eV too high (18%). Some of the measured barriers count from H₂ dissolved in the oxide, which could move that first error by 0.1 eV (6%) either way. Those are all in Si, SiGe, SiC or SiO₂, and no other material's, passivant's or step's energy was checked. r²SCAN's anharmonic X–H stretches were on average 2.6% from 12 measured ones, some of them on free surfaces. That failed our check, as it did no better between like cases than predicting no change. Against 10 measured levels of dangling bonds at Si and SiC under SiO₂, HSE06 was 0.58 eV off on average (28% of the gap). That failed our check, as it did no better between like cases than predicting no change. On Si its +1/0 levels were on average 0.31 eV too low (28%), and its 0/−1 levels 0.13 eV too high (12%). On SiC those of a C adatom over a second-layer C, which may not be the measured centre, were 2.01 eV too high (62%). Against 46 measured levels of main-group defects in bulk crystals, placed in the middle of such stacks' channels, HSE06 gave a value for 43, and was 0.13 eV off on average (7% of the gap). That missed our marks, but beat predicting no change between like cases. Against 24 measured levels of transition metals placed likewise, HSE06 was 0.18 eV off on average (13% of the gap). That passed our check. Against 9 measured levels in insulators, which are less surely assigned, HSE06 gave a value for 7, and was 0.54 eV off on average (8% of the insulator's calculated gap), mostly too low. That missed our marks, but beat predicting no change between like cases. Against 36 measured valence offsets at insulators, HSE06 was 0.73 eV off on average (36% of their size), mostly too low. That missed our marks, but beat predicting no change between like cases. HSE06's isotropic hyperfine couplings were a median of 22% from 9 measured ones. That missed our marks, but beat predicting no change between like cases. This stack's HSE06 barrier for electrons from amorphous HfO₂ into amorphous Al₂O₃, as a mean over its interfaces, is 0.35 eV (126%) under the difference of their measured barriers on Si, and has the opposite sign, so which side's band edge is the higher is probably wrong here. A 4×4 k-mesh moved r²SCAN's formation energies of seven defects by up to 0.03 eV (about 1%) in a stack on Si that is 12 Å wide, and a Si vacancy's by 0.18 eV (about 5%) in one of 11 Å. The search for forms had one round unless the method says two, and it can miss a lower one, above all in a glass. After one round, a harder search put some charge over 0.1 eV lower in r²SCAN in 18 of 70 random defects, by 0.55 eV on average (19% of those formation energies) and up to 1.3. After two, a third round did so in 8 of 50 others, by 0.47 eV on average (23% of those formation energies) and up to 1.0. A state with fewer than two unpaired electrons had our DFT code's light search for lower electronic states, and its standard one lowered none of 180 such states. In 139 defects, VASP's r²SCAN levels on the same structures differed by 0.02 eV on average (0.8% of the first layer's HSE06 gap). In 73 cases drawn at random, a wider search from another seed found a passivated form over 0.1 eV lower in r²SCAN for 21, by up to 3.44 eV (74% of its binding energy). In 69 cases, VASP's r²SCAN binding energy on the same structures differed by 0.03 eV on average (0.5%).", "notes": ["In HSE06's charge +3 the passivant has left the vacancy's neighbours, and bonds only to O116. The vacancy has itself moved or spread, so that charge's energies and levels include a rearrangement.", "In HSE06's charge +2 the passivant has left the vacancy's neighbours, and bonds only to O223. That charge's energies and levels are those of the open vacancy with the passivant beside it.", "This site's other passivants may count from the higher form, so their energies needn't compare with these.", "The lone interstitial: In HSE06's charge +1 it brings the new bonds O112–H251 and O115–Al139. In HSE06's charge −1 it brings the new bonds O115–Al168, Al139–H251 and Al146–H251.", "Where a charge has rebonded, that goes into its binding and reaction energies too.", "In HSE06 the conduction band of amorphous Al₂O₃ reaches into the gap of amorphous HfO₂, to 5.48 eV, so a level or a Fermi level over that lies in that band.", "Bare: In HSE06's charge +2 the form given has rebonded, so that the defect left the site at which it was made, or spread into the glass. A level to a charge that stayed includes that rearrangement, which needn't be undone when the carrier returns.", "Bare: In HSE06 these atoms have left their sites in the clean stack, by up to 1.6 Å: in charge +1, O82 and O88. The energies and levels of such a charge include that rearrangement.", "Bare: In charge 0 the atoms ended in different forms in HSE06 and r²SCAN, so part of their difference is one of structure.", "Bare: In HSE06's charge +1 the stack has rebonded well beyond the defect, and an atom over 5 Å away has moved by over 1 Å. Its energy and levels include that rearrangement.", "Bare: In HSE06 the far atoms' potential fits the model of charge +2 and +1 poorly, so its correction is less sure.", "Bare: No vacancy was annealed. An ionic glass can close up around an ionised one, so charge +2 may reach lower forms, which would raise its levels. In two bulk cells of amorphous IGZO, anneals gained 0.5 to 0.9 eV, though much of that may have been the glass's own ageing.", "With the passivant: In HSE06 these atoms have left their sites in the clean stack, by up to 2.0 Å: in charge +3, O82, O88 and O183. The energies and levels of such a charge include that rearrangement.", "With the passivant: In HSE06's charge +3 the stack has rebonded well beyond the defect, and an atom over 5 Å away has moved by over 1 Å. Its energy and levels include that rearrangement.", "With the passivant: In HSE06 the far atoms' potential fits the model of charge +3 poorly, so its correction is less sure.", "With the passivant: A level within about 1 eV of an edge of amorphous Al₂O₃ may be that of a carrier which the glass traps by itself, beside the defect.", "With the passivant: In charge +3 it lies 3.7 Å into the amorphous Al₂O₃ from interface 1, amorphous HfO₂ under amorphous Al₂O₃.", "With the passivant: At a level outside the gap of amorphous HfO₂, one of the two charges would in time give its carrier to those bands. It stays at the defect here, since this thin cell's gap is wider or its own atoms hold it.", "Bare: In HSE06's charge +1 the atoms that have moved or rebonded reach nearly or right across the cell, so that form may need its own periodic images."], "conventions": "Edges, levels and orbitals count from each functional's own valence edge of amorphous HfO₂, where that layer comes nearest to the bare defect, though a lone interstitial inside that layer counts from the edge at its own place. A built-in field makes that edge vary with depth, which moves any energy that changes the charge. A binding energy is what it takes to remove the passivant, and a reaction energy is negative where passivation gives energy off. An energy at an edge or at mid-gap has the Fermi level there in amorphous HfO₂, and each defect in its lowest held charge. Atoms keep their numbers in the clean stack, added ones follow those, and z runs across the layers. Each near atom is at its periodic image nearest the defect, so a bond may cross the cell's edge. An IAO charge is an atom's charge in our DFT code's intrinsic atomic orbitals.", "band_edges_eV": {"HSE06": {"amorphous HfO₂": {"valence": 0.0, "conduction": 5.55}, "amorphous Al₂O₃": {"valence": 0.04, "conduction": 5.48}}, "HISS": {"amorphous HfO₂": {"valence": 0.0, "conduction": 6.36}, "amorphous Al₂O₃": {"valence": -0.04, "conduction": 6.47}}, "TASK": {"amorphous HfO₂": {"valence": 0.0, "conduction": 5.32}, "amorphous Al₂O₃": {"valence": 0.11, "conduction": 6.22}}, "r²SCAN": {"amorphous HfO₂": {"valence": 0.0, "conduction": 4.44}, "amorphous Al₂O₃": {"valence": 0.11, "conduction": 4.48}}}, "binding_energy_eV": {"against a free H atom": {"with both in charge +2": {"HSE06": -0.72, "HISS": -0.95, "r²SCAN": -0.58}, "with both in charge +1": {"HSE06": 3.46, "HISS": 3.56, "r²SCAN": 3.56}, "with both in charge 0": {"HSE06": 1.9, "HISS": 2.0, "r²SCAN": 2.15}, "at the valence edge": {"HSE06": 5.29, "HISS": 5.88, "r²SCAN": 4.52}, "at the conduction edge": {"HSE06": 3.0, "HISS": 3.25, "r²SCAN": 2.79}}, "against interstitial H, as found at one place 4.6 Å into the amorphous Al₂O₃": {"at the conduction edge, where HSE06 gives that the charge −1": {"HSE06": -0.08, "r²SCAN": -0.01}}}, "effect on the gap of amorphous HfO₂": {"bare, it has a deep level in the gap, with a charge that has rebonded; with the passivant, it has a deep level in the gap, but in charge +3 the passivant has left the vacancy": ["HSE06", "HISS", "TASK", "r²SCAN"]}, "lowest_held_charges_as_the_Fermi_level_rises_through_that_gap": {"bare": {"HSE06": ["+2", "0"], "HISS": ["+2", "0"], "TASK": ["+2", "0"], "r²SCAN": ["+2", "0"]}, "passivated": {"HSE06": ["+3", "+1", "−1"], "HISS": ["+3", "+1", "−1"], "TASK": ["+3", "+1", "0", "−1"], "r²SCAN": ["+3", "+1", "−1"]}}, "charge_transition_levels_eV": {"bare": {"+2/+1, which are never the lowest together in HSE06": {"HSE06": 4.66, "HISS": 5.37, "TASK": 4.28, "r²SCAN": 3.83}, "+2/0": {"HSE06": 3.95, "HISS": 4.68, "TASK": 3.42, "r²SCAN": 3.16}, "+1/0, which are never the lowest together in HSE06": {"HSE06": 3.24, "HISS": 3.99, "TASK": 2.56, "r²SCAN": 2.49}}, "passivated": {"+3/+2, which are never the lowest together in HSE06": {"HSE06": 6.0, "HISS": 6.83, "TASK": 5.18, "r²SCAN": 5.1}, "+3/+1": {"HSE06": 3.24, "HISS": 3.85, "TASK": 2.43, "r²SCAN": 2.4}, "+2/+1, which are never the lowest together in HSE06": {"HSE06": 0.49, "HISS": 0.86, "TASK": -0.32, "r²SCAN": -0.31}, "+1/0, which are never the lowest together in HSE06": {"HSE06": 4.8, "HISS": 5.55, "TASK": 4.23, "r²SCAN": 3.9}, "+1/−1": {"HSE06": 4.63, "HISS": 5.33, "TASK": 4.32, "r²SCAN": 3.85}, "0/−1, which are never the lowest together in HSE06": {"HSE06": 4.46, "HISS": 5.11, "TASK": 4.42, "r²SCAN": 3.8}}}, "agreement_of_the_functionals": {"spread_of_the_binding_energy_at_mid-gap": "0.40 eV, or 16% of HSE06's binding energy", "all_give_the_reaction_with_the_elements_one_sign": false}, "bare_at_mid-gap_in_HSE06": [{"charge": "+2", "net_spin_moment_mu_B": 0, "atoms": [{"atom": "Al140", "bonds_angstrom": {"O116": 1.74, "O228": 1.757, "O82": 1.795, "O78": 1.812}, "bond_angles_degrees": [90.4, 103.7, 103.7, 111.8, 115.3, 124.5], "iao_charge": 1.35, "iao_charge_in_the_clean_stack": 1.38}, {"atom": "Al160", "bonds_angstrom": {"O183": 1.731, "O223": 1.747, "O45": 1.771, "O200": 1.809}, "bond_angles_degrees": [89.3, 102.4, 110.7, 117.7, 117.8, 119.3], "iao_charge": 1.35, "iao_charge_in_the_clean_stack": 1.3}, {"atom": "Al128", "bonds_angstrom": {"O55": 1.809, "O176": 1.818, "O240": 1.832, "O183": 1.876, "O241": 2.113}, "iao_charge": 1.32, "iao_charge_in_the_clean_stack": 1.29}, {"atom": "Hf8", "bonds_angstrom": {"O213": 1.984, "O77": 2.042, "O103": 2.057, "O41": 2.06, "O90": 2.169, "O226": 2.256}, "iao_charge": 1.55, "iao_charge_in_the_clean_stack": 1.58}, {"atom": "O82", "bonds_angstrom": {"Al140": 1.795, "Al131": 1.81, "Hf22": 2.296}, "bond_angles_degrees": [90.5, 91.3, 132.8], "iao_charge": -0.91, "iao_charge_in_the_clean_stack": -0.86}, {"atom": "Hf13", "bonds_angstrom": {"O88": 1.992, "O83": 2.065, "O74": 2.08, "O118": 2.089, "O216": 2.155, "O66": 2.23}, "iao_charge": 1.61, "iao_charge_in_the_clean_stack": 1.6}, {"atom": "O44", "bonds_angstrom": {"Al156": 1.74, "Hf15": 1.983, "Hf27": 2.205}, "bond_angles_degrees": [108.0, 108.7, 119.2], "iao_charge": -0.8, "iao_charge_in_the_clean_stack": -0.81}, {"atom": "Hf17", "bonds_angstrom": {"O197": 1.982, "O85": 2.052, "O201": 2.089, "O210": 2.106, "O81": 2.302, "O93": 2.412}, "iao_charge": 1.68, "iao_charge_in_the_clean_stack": 1.66}], "distances_across_the_defect_angstrom": {"Al160–Al128": 3.02, "Al140–Al128": 4.33, "Al140–Al160": 4.86}, "new_bonds_angstrom": {"Hf8–O90": 2.17, "Hf22–O88": 2.41, "Hf22–O103": 2.39, "Hf36–O184": 2.34, "O82–Al140": 1.79, "O108–Al147": 1.92, "Al128–O183": 1.88, "Al131–O226": 1.98, "Al138–O224": 2.21}, "broken_bonds_angstrom": {"Hf8–O82": 3.97, "Hf13–O44": 3.41, "Hf17–O50": 3.3, "Hf28–O90": 2.93, "Hf38–O46": 2.98, "Hf40–O226": 3.7, "O86–Al161": 2.72, "O88–Al124": 3.51, "O96–Al152": 2.39, "O108–Al144": 2.84, "Al138–O183": 3.75, "Al147–O183": 4.45}, "largest_move_of_a_host_atom_angstrom": {"within 5 Å": 2.03, "beyond": 1.62}, "included_correction_for_periodic_images_eV": 0.25}], "passivated_in_HSE06": [{"charge": "+3", "net_spin_moment_mu_B": 0, "atoms": [{"atom": "H251", "bonds_angstrom": {"O116": 0.968}, "iao_charge": 0.4}, {"atom": "Hf8", "bonds_angstrom": {"O213": 1.985, "O77": 2.026, "O103": 2.061, "O41": 2.082, "O90": 2.155, "O226": 2.308}, "iao_charge": 1.56, "iao_charge_in_the_clean_stack": 1.58}, {"atom": "O82", "bonds_angstrom": {"Al140": 1.767, "Al131": 1.821, "Hf22": 2.358, "Hf15": 2.748}, "bond_angles_degrees": [89.8, 91.0, 93.0, 99.0, 125.2, 135.6], "iao_charge": -0.91, "iao_charge_in_the_clean_stack": -0.86}, {"atom": "Hf13", "bonds_angstrom": {"O88": 2.009, "O83": 2.058, "O118": 2.086, "O74": 2.09, "O216": 2.136, "O66": 2.226}, "iao_charge": 1.61, "iao_charge_in_the_clean_stack": 1.6}, {"atom": "O44", "bonds_angstrom": {"Al156": 1.736, "Hf15": 1.977, "Hf27": 2.198}, "bond_angles_degrees": [108.9, 109.5, 117.1], "iao_charge": -0.79, "iao_charge_in_the_clean_stack": -0.81}, {"atom": "Hf17", "bonds_angstrom": {"O197": 1.973, "O85": 2.035, "O210": 2.115, "O201": 2.15, "O93": 2.259, "O81": 2.338}, "iao_charge": 1.67, "iao_charge_in_the_clean_stack": 1.66}, {"atom": "O50", "bonds_angstrom": {"Hf40": 2.051, "Hf2": 2.06, "Hf15": 2.16}, "bond_angles_degrees": [89.7, 107.4, 134.4], "iao_charge": -0.76, "iao_charge_in_the_clean_stack": -0.83}, {"atom": "Hf28", "bonds_angstrom": {"O222": 1.926, "O58": 2.008, "O57": 2.076, "O89": 2.118, "O79": 2.118, "O184": 2.617}, "iao_charge": 1.58, "iao_charge_in_the_clean_stack": 1.58}], "new_bonds_angstrom": {"Hf3–O86": 2.27, "Hf8–O90": 2.16, "Hf15–O82": 2.75, "Hf22–O88": 2.34, "Hf22–O103": 2.32, "Hf36–O184": 2.34, "O82–Al140": 1.77, "O108–Al147": 1.91, "O116–H251": 0.97, "Al128–O183": 1.9, "Al131–O226": 1.94, "Al138–O224": 2.22}, "broken_bonds_angstrom": {"Hf8–O82": 3.99, "Hf13–O44": 3.46, "Hf17–O50": 3.11, "Hf28–O90": 2.98, "Hf38–O46": 3.0, "Hf40–O226": 3.59, "O86–Al161": 2.73, "O88–Al124": 3.62, "O108–Al144": 2.87, "O116–Al123": 2.87, "Al138–O183": 3.72, "Al147–O183": 4.49}, "largest_move_of_a_host_atom_angstrom": {"within 5 Å": 2.04, "beyond": 1.73}, "included_correction_for_periodic_images_eV": 0.53, "near_atoms_angstrom": {"O183": [-0.27, -0.64, 0.09], "Al128": [1.59, -0.31, 0.21], "Al160": [-1.14, 0.01, 1.46], "H251": [-1.32, 0.27, -1.53], "Al165": [-2.38, -0.48], "O195": [1.29, 2.05, 0.32], "O55": [1.59, 0.09, 1.97], "O240": [1.56, -2.12, -0.1], "O45": [-0.69, 1.62, 2.04], "O176": [2.38, 0.28, -1.32], "O119": [-1.63, 2.18, -0.49], "Al153": [-0.39, 2.69, 0.68], "O116": [-1.24, 0.55, -2.46], "O223": [-2.77, 0.02, 0.81], "O78": [-0.56, -2.24, -2.22], "O200": [-0.89, -0.65, 3.12], "Al140": [-0.65, -0.88, -3.37], "O82": [-1.13, -1.13, -5.05], "Al131": [0.21, -0.06, -5.64], "O88": [1.3, -1.2, -6.35], "Hf2": [-1.32, 2.4, -6.18], "Hf22": [-0.35, -2.86, -6.45], "O201": [-4.99, 2.5, -4.45], "O74": [4.28, -1.98, -5.37], "O226": [-0.89, 0.48, -7.14], "Al156": [-4.97, -1.75, -5.02], "Hf15": [-2.97, -0.01, -6.76], "O210": [-2.34, 4.12, -5.85], "Hf13": [3.22, -0.98, -6.87], "O81": [-3.86, 5.41, -3.87], "O66": [4.41, 0.8, -6.26], "O103": [-2.06, -1.71, -7.52], "O44": [-4.35, -1.41, -6.61], "O50": [-2.9, 2.04, -7.44], "O118": [2.45, 0.68, -7.88], "Hf17": [-4.45, 4.14, -5.74], "O83": [3.01, -2.97, -7.33], "O41": [0.21, -2.47, -8.42], "O197": [5.02, 5.2, -5.09], "Hf27": [-3.6, -3.28, -7.49], "Hf8": [-0.95, -0.85, -9.02], "O85": [5.36, 3.55, -7.28], "O216": [4.3, -1.16, -8.71], "O79": [-2.05, 1.31, 9.52], "O213": [0.67, -0.04, -9.85], "O93": [-3.73, 5.44, -7.44], "O222": [-4.25, -0.6, 9.13], "Hf40": [-3.13, 2.01, -9.48], "O90": [-1.7, 0.75, -10.26], "O77": [-1.45, -2.22, -10.43], "O57": [-1.37, -0.64, 10.79], "Hf28": [-3.32, 0.07, 10.68], "O184": [-4.75, 2.19, 10.13], "O89": [-4.24, 1.03, -11.02], "O58": [-3.98, -1.49, -11.59]}}, {"charge": "+2", "net_spin_moment_mu_B": 1, "atoms": [{"atom": "H251", "bonds_angstrom": {"O223": 0.961}, "iao_charge": 0.36}, {"atom": "Al140", "bonds_angstrom": {"O116": 1.715, "O228": 1.719, "O78": 1.83}, "bond_angles_degrees": [100.7, 100.8, 144.4], "iao_charge": 1.16, "iao_charge_in_the_clean_stack": 1.38}, {"atom": "O45", "bonds_angstrom": {"Al160": 1.705, "Al153": 1.713}, "bond_angles_degrees": [121.0], "iao_charge": -0.92, "iao_charge_in_the_clean_stack": -0.89}, {"atom": "Al129", "bonds_angstrom": {"O173": 1.743, "O71": 1.751, "O180": 1.781, "O200": 1.811}, "bond_angles_degrees": [81.3, 100.1, 109.9, 118.5, 119.0, 122.5], "iao_charge": 1.37, "iao_charge_in_the_clean_stack": 1.32}, {"atom": "Al124", "bonds_angstrom": {"O220": 1.72, "O228": 1.778, "O88": 1.82, "O176": 1.854}, "bond_angles_degrees": [84.9, 100.7, 104.6, 107.3, 111.6, 139.8], "iao_charge": 1.36, "iao_charge_in_the_clean_stack": 1.31}, {"atom": "O232", "bonds_angstrom": {"Al134": 1.877, "Al158": 1.882, "Al133": 1.969}, "bond_angles_degrees": [92.2, 127.3, 139.6], "iao_charge": -0.87, "iao_charge_in_the_clean_stack": -0.86}, {"atom": "Al138", "bonds_angstrom": {"O67": 1.764, "O205": 1.783, "O223": 1.85, "O76": 1.881, "O224": 2.133}, "iao_charge": 1.34, "iao_charge_in_the_clean_stack": 1.32}, {"atom": "O183", "bonds_angstrom": {"Al160": 1.764, "Al165": 1.807, "Al147": 2.001}, "bond_angles_degrees": [90.6, 118.1, 146.7], "iao_charge": -0.88, "iao_charge_in_the_clean_stack": -0.86}], "new_bonds_angstrom": {"O55–Al160": 1.74, "O115–Al126": 2.18, "Al128–O195": 2.1, "Al133–O232": 1.97, "Al138–O224": 2.13, "O223–H251": 0.96}, "broken_bonds_angstrom": {"O45–Al129": 2.5, "Al138–O183": 3.08, "Al160–O223": 2.94}, "largest_move_of_a_host_atom_angstrom": {"within 5 Å": 1.09, "beyond": 0.5}, "hirshfeld_spins": {"Al140": 0.28, "Al128": 0.14, "Al160": 0.07, "O78": 0.04}, "hyperfine_couplings_MHz": [{"atom": "Al140", "isotope": "Al-27", "isotropic": 321.0, "principal_values": [299.9, 300.5, 362.5]}, {"atom": "Al128", "isotope": "Al-27", "isotropic": 66.5, "principal_values": [58.1, 58.7, 82.6]}, {"atom": "O78", "isotope": "O-17", "isotropic": -54.2, "principal_values": [-66.1, -48.5, -48.0]}, {"atom": "H251", "isotope": "H-1", "isotropic": -5.4, "principal_values": [-16.9, -14.6, 15.2]}], "localised_orbitals": [{"eV": 1.33, "spin": "up", "filling": 1.0, "share_on_the_near_atoms": 0.65, "largest_shares": {"Al140": 0.26, "H251": 0.13, "Al128": 0.12, "O240": 0.05}}, {"eV": 3.62, "spin": "down", "filling": 0.0, "share_on_the_near_atoms": 0.62, "largest_shares": {"Al140": 0.21, "H251": 0.13, "Al128": 0.12, "Al160": 0.06}}], "included_correction_for_periodic_images_eV": 0.42}, {"charge": "+1", "net_spin_moment_mu_B": 0, "atoms": [{"atom": "H251", "bonds_angstrom": {"Al140": 1.729, "Al128": 1.907}, "bond_angles_degrees": [129.4], "iao_charge": -0.26}, {"atom": "O108", "bonds_angstrom": {"Al145": 1.813, "Al147": 1.891, "Hf32": 1.995}, "bond_angles_degrees": [93.3, 103.6, 134.2], "iao_charge": -0.82, "iao_charge_in_the_clean_stack": -0.82}, {"atom": "Al144", "bonds_angstrom": {"O225": 1.785, "O198": 1.789, "O214": 1.809, "O202": 1.829}, "bond_angles_degrees": [87.4, 88.1, 99.0, 120.0, 122.4, 137.8], "iao_charge": 1.31, "iao_charge_in_the_clean_stack": 1.28}, {"atom": "Al147", "bonds_angstrom": {"O235": 1.71, "O212": 1.769, "O203": 1.793, "O108": 1.891, "O200": 1.936}, "iao_charge": 1.3, "iao_charge_in_the_clean_stack": 1.31}, {"atom": "O183", "bonds_angstrom": {"Al165": 1.729, "Al160": 1.747, "Al138": 1.975}, "bond_angles_degrees": [95.5, 121.6, 134.1], "iao_charge": -0.9, "iao_charge_in_the_clean_stack": -0.86}], "new_bonds_angstrom": {"O108–Al147": 1.89, "Al128–H251": 1.91, "Al140–H251": 1.73}, "broken_bonds_angstrom": {"O108–Al144": 2.86, "Al147–O183": 3.18}, "largest_move_of_a_host_atom_angstrom": {"within 5 Å": 0.4, "beyond": 0.81}, "included_correction_for_periodic_images_eV": 0.04}, {"charge": "0", "net_spin_moment_mu_B": 1, "atoms": [{"atom": "H251", "bonds_angstrom": {"Al160": 1.697, "Al128": 1.786}, "bond_angles_degrees": [118.5], "iao_charge": -0.25}, {"atom": "Al140", "bonds_angstrom": {"O116": 1.738, "O228": 1.748, "O78": 1.885}, "bond_angles_degrees": [98.9, 101.6, 141.5], "iao_charge": 1.03, "iao_charge_in_the_clean_stack": 1.38}], "new_bonds_angstrom": {"O115–Al126": 2.22, "Al128–H251": 1.79, "Al160–H251": 1.7}, "largest_move_of_a_host_atom_angstrom": {"within 5 Å": 0.98, "beyond": 0.14}, "hirshfeld_spins": {"Al140": 0.43, "Al168": 0.09, "O78": 0.07}, "hyperfine_couplings_MHz": [{"atom": "Al140", "isotope": "Al-27", "isotropic": 869.0, "principal_values": [834.9, 835.5, 936.6]}, {"atom": "O78", "isotope": "O-17", "isotropic": -123.5, "principal_values": [-140.2, -115.7, -114.7]}, {"atom": "O228", "isotope": "O-17", "isotropic": -55.5, "principal_values": [-67.5, -49.7, -49.2]}, {"atom": "O116", "isotope": "O-17", "isotropic": -51.8, "principal_values": [-62.8, -46.8, -45.7]}], "localised_orbitals": [{"eV": 3.26, "spin": "up", "filling": 1.0, "share_on_the_near_atoms": 0.59, "largest_shares": {"Al140": 0.45, "O78": 0.07, "O208": 0.07}}], "included_correction_for_periodic_images_eV": 0.0}, {"charge": "−1", "net_spin_moment_mu_B": 0, "atoms": [{"atom": "H251", "bonds_angstrom": {"Al140": 1.559, "Al128": 1.773}, "bond_angles_degrees": [129.4], "iao_charge": -0.26}, {"atom": "Al128", "bonds_angstrom": {"H251": 1.773, "O55": 1.847, "O240": 1.876, "O176": 1.931, "Al160": 2.557}, "iao_charge": 0.94, "iao_charge_in_the_clean_stack": 1.29}, {"atom": "O241", "bonds_angstrom": {"Al163": 1.788, "Al137": 1.803, "Al171": 1.81}, "bond_angles_degrees": [96.1, 99.0, 158.2], "iao_charge": -0.92, "iao_charge_in_the_clean_stack": -0.89}, {"atom": "Al144", "bonds_angstrom": {"O225": 1.764, "O214": 1.801, "O198": 1.801, "O108": 1.832}, "bond_angles_degrees": [89.3, 96.9, 100.1, 100.1, 119.2, 142.4], "iao_charge": 1.29, "iao_charge_in_the_clean_stack": 1.28}, {"atom": "O202", "bonds_angstrom": {"Al170": 1.705, "Hf38": 1.925}, "bond_angles_degrees": [132.7], "iao_charge": -0.79, "iao_charge_in_the_clean_stack": -0.81}], "new_bonds_angstrom": {"O60–Al151": 2.2, "Al128–Al160": 2.56, "Al128–H251": 1.77, "Al140–H251": 1.56}, "broken_bonds_angstrom": {"Al128–O241": 2.86, "Al144–O202": 2.54}, "largest_move_of_a_host_atom_angstrom": {"within 5 Å": 0.5, "beyond": 0.28}, "localised_orbitals": [{"eV": 3.19, "spin": "both", "filling": 1.0, "share_on_the_near_atoms": 0.76, "largest_shares": {"Al160": 0.27, "H251": 0.12, "Al165": 0.09}}], "included_correction_for_periodic_images_eV": 0.1}], "hydrogen's_vibrations_in_r²SCAN": {"charge": "+3", "stretches_with_only_that_bond's_atoms_moving_per_cm": [{"bond": "O116–H251", "length_angstrom": 0.974, "with_H": {"harmonic": 3596, "anharmonic_fundamental": 3394}, "with_D": {"harmonic": 2618, "anharmonic_fundamental": 2511}}], "harmonic_modes_of_its_H_with_all_other_atoms_held_per_cm": [530, 1120, 3499], "their_zero_point_energy_eV": {"H": 0.319, "D": 0.226}}, "higher_forms_with_the_passivant": {"charge +3": {"HSE06": [{"eV_higher": 0.48, "net_spin_moment_mu_B": 0, "new_bonds_angstrom": {"Hf8–O90": 2.16, "Hf22–O88": 2.4, "Hf22–O103": 2.41, "Hf36–O184": 2.35, "O82–Al140": 1.79, "O108–Al147": 1.91, "Al128–O183": 1.88, "Al131–O226": 1.94, "Al138–O224": 2.21, "O220–H251": 0.99}, "broken_bonds_angstrom": {"Hf8–O82": 3.99, "Hf13–O44": 3.37, "Hf17–O50": 3.29, "Hf28–O90": 2.92, "Hf38–O46": 2.98, "Hf40–O226": 3.7, "O88–Al124": 3.55, "O96–Al152": 2.32, "O108–Al144": 2.84, "Al138–O183": 3.75, "Al147–O183": 4.42}}], "r²SCAN": [{"eV_higher": 0.5, "net_spin_moment_mu_B": 0, "new_bonds_angstrom": {"Hf8–O90": 2.17, "Hf22–O88": 2.38, "Hf22–O103": 2.4, "Hf36–O184": 2.38, "O82–Al140": 1.79, "O108–Al147": 1.92, "Al128–O183": 1.88, "Al131–O226": 1.94, "Al138–O224": 2.22, "O220–H251": 0.99}, "broken_bonds_angstrom": {"Hf8–O82": 3.99, "Hf13–O44": 3.37, "Hf17–O50": 3.27, "Hf28–O90": 2.87, "Hf38–O46": 2.99, "Hf40–O226": 3.7, "O86–Al161": 2.68, "O88–Al124": 3.55, "O96–Al152": 2.33, "O108–Al144": 2.78, "Al138–O183": 3.75, "Al147–O183": 4.44}}, {"eV_higher": 1.52, "net_spin_moment_mu_B": 0, "new_bonds_angstrom": {"Hf3–O86": 2.29, "Hf8–O90": 2.17, "Hf15–O82": 2.82, "Hf22–O88": 2.38, "Hf22–O103": 2.33, "Hf36–O184": 2.39, "O82–Al140": 1.79, "O108–Al147": 1.92, "Al128–O183": 1.88, "Al131–O226": 1.95, "Al138–O224": 2.24, "O181–H251": 1.04}, "broken_bonds_angstrom": {"Hf8–O82": 4.0, "Hf13–O44": 3.45, "Hf17–O50": 3.24, "Hf28–O90": 2.85, "Hf38–O46": 3.01, "Hf40–O226": 3.68, "O86–Al161": 2.69, "O88–Al124": 3.51, "O96–Al152": 2.49, "O108–Al144": 2.79, "Al138–O183": 3.72, "Al147–O183": 4.47}}, {"eV_higher": 1.87, "net_spin_moment_mu_B": 0, "new_bonds_angstrom": {"Hf3–O86": 2.31, "Hf8–O90": 2.17, "Hf22–O88": 2.37, "Hf22–O103": 2.38, "Hf36–O184": 2.37, "O82–Al140": 1.79, "O108–Al147": 1.87, "Al131–O226": 1.96, "Al138–O224": 2.02, "O183–H251": 1.03}, "broken_bonds_angstrom": {"Hf8–O82": 4.0, "Hf13–O44": 3.42, "Hf17–O50": 3.27, "Hf28–O90": 2.89, "Hf38–O46": 2.97, "Hf40–O226": 3.7, "O86–Al161": 2.68, "O88–Al124": 3.48, "O108–Al144": 2.78, "Al138–O183": 2.97, "Al147–O183": 3.52}}, {"eV_higher": 1.94, "net_spin_moment_mu_B": 0, "new_bonds_angstrom": {"Hf3–O86": 2.27, "Hf8–O90": 2.16, "Hf15–O82": 2.82, "Hf22–O88": 2.4, "Hf22–O103": 2.35, "Hf36–O184": 2.31, "O60–Al151": 2.16, "O76–Al146": 2.17, "O82–Al140": 1.81, "O108–Al147": 1.88, "O115–Al126": 1.99, "O119–H251": 0.97, "Al128–O195": 2.03, "Al131–O226": 1.98, "Al153–O209": 1.95}, "broken_bonds_angstrom": {"Hf8–O82": 4.02, "Hf13–O44": 3.46, "Hf17–O50": 3.23, "Hf28–O90": 2.98, "Hf38–O46": 3.0, "Hf40–O226": 3.69, "O86–Al161": 2.71, "O88–Al124": 3.43, "O96–Al146": 3.12, "O108–Al144": 2.87, "Al147–O183": 3.46}}, {"eV_higher": 2.14, "net_spin_moment_mu_B": 0, "new_bonds_angstrom": {"Hf3–O86": 2.32, "Hf8–O90": 2.18, "Hf22–O88": 2.44, "Hf22–O103": 2.39, "Hf36–O184": 2.38, "O55–H251": 0.98, "O82–Al140": 1.8, "O108–Al147": 1.89, "O115–Al126": 2.15, "Al131–O226": 1.97}, "broken_bonds_angstrom": {"Hf8–O82": 3.98, "Hf13–O44": 3.42, "Hf17–O50": 3.32, "Hf28–O90": 2.88, "Hf38–O46": 2.96, "Hf40–O226": 3.74, "O55–Al125": 2.77, "O86–Al161": 2.72, "O88–Al124": 3.37, "O96–Al152": 2.46, "O108–Al144": 2.78, "Al147–O183": 3.48}}, {"eV_higher": 3.07, "net_spin_moment_mu_B": 0, "new_bonds_angstrom": {"O55–Al160": 1.72, "O115–Al126": 2.15, "Al121–O199": 2.07, "Al128–O195": 2.04, "Al133–O232": 1.9, "Al138–O224": 2.17, "O223–H251": 1.0}, "broken_bonds_angstrom": {"O45–Al129": 3.05, "O55–Al125": 2.35, "Al124–O232": 2.8, "Al133–O195": 2.34, "Al138–O183": 3.06, "Al160–O223": 3.1}}, {"eV_higher": 5.14, "net_spin_moment_mu_B": 0, "new_bonds_angstrom": {"O55–Al160": 1.84, "O115–Al126": 2.04, "O116–O228": 1.48, "O119–Al149": 1.97, "Al128–O195": 2.14, "Al128–H251": 1.75, "Al133–O232": 1.95, "Al138–O224": 1.99, "Al140–O205": 1.84, "Al140–O223": 1.8, "Al160–H251": 1.77}, "broken_bonds_angstrom": {"O116–Al123": 3.22, "O116–Al152": 2.35, "Al124–O232": 2.87, "Al138–O183": 3.16, "Al140–O228": 2.72, "Al160–O223": 2.76}}, {"eV_higher": 5.79, "net_spin_moment_mu_B": 0, "new_bonds_angstrom": {"O55–Al160": 1.85, "O76–Al165": 1.87, "O115–Al126": 2.05, "O116–O228": 1.48, "O119–Al149": 1.95, "Al128–O195": 2.11, "Al128–H251": 1.78, "Al133–O232": 1.95, "Al138–O224": 1.98, "Al140–O205": 1.86, "Al140–O223": 1.79, "Al160–H251": 1.74, "Al169–O196": 1.93}, "broken_bonds_angstrom": {"O76–Al139": 2.4, "O116–Al123": 3.2, "Al124–O232": 2.92, "Al138–O183": 3.14, "Al140–O228": 2.68, "Al160–O223": 2.82, "Al165–O240": 2.91, "Al172–O196": 2.46}}]}, "charge +2": {"r²SCAN": [{"eV_higher": 0.32, "net_spin_moment_mu_B": 1, "new_bonds_angstrom": {"O55–Al160": 1.82, "O115–Al126": 2.03, "O119–Al149": 1.97, "Al128–O195": 2.19, "Al128–H251": 1.76, "Al133–O232": 1.96, "Al138–O224": 2.02, "Al140–O205": 1.86, "Al140–O223": 1.83, "Al160–H251": 1.78}, "broken_bonds_angstrom": {"O96–Al152": 2.37, "O116–Al123": 2.84, "Al124–O232": 2.86, "Al138–O183": 3.15, "Al140–O228": 2.81, "Al160–O223": 2.76}}]}, "charge +1": {"HSE06": [{"eV_higher": 0.04, "net_spin_moment_mu_B": 0, "new_bonds_angstrom": {"O55–Al160": 1.98, "O108–Al147": 1.91, "O115–Al126": 2.03, "Al128–H251": 1.87, "Al140–H251": 1.7}, "broken_bonds_angstrom": {"O55–Al125": 2.94, "O108–Al144": 2.8, "Al147–O183": 3.19}}], "r²SCAN": [{"eV_higher": 0.56, "net_spin_moment_mu_B": 0, "new_bonds_angstrom": {"O108–Al147": 1.98, "O115–Al126": 2.09, "O119–Al160": 1.88, "Al128–O195": 2.12, "Al128–H251": 1.93, "Al140–H251": 1.76, "Al153–O209": 2.03}, "broken_bonds_angstrom": {"O108–Al144": 2.74, "Al147–O183": 3.26, "Al160–O200": 3.04}}, {"eV_higher": 0.67, "net_spin_moment_mu_B": 0, "new_bonds_angstrom": {"O55–Al160": 1.83, "O115–Al126": 2.02, "Al128–O195": 2.2, "Al128–H251": 1.75, "Al133–O232": 1.95, "Al138–O224": 2.11, "Al140–O205": 1.85, "Al140–O223": 1.84, "Al160–H251": 1.77, "Al168–O228": 1.94, "Al169–O196": 1.98}, "broken_bonds_angstrom": {"Hf27–O44": 3.08, "O96–Al152": 2.52, "O116–Al123": 2.48, "Al124–O232": 3.03, "Al138–O183": 3.18, "Al140–O228": 2.85, "Al160–O223": 2.8, "Al172–O196": 2.73}}, {"eV_higher": 1.33, "net_spin_moment_mu_B": 0, "new_bonds_angstrom": {"O55–H251": 1.06, "O119–Al160": 1.93, "O200–H251": 1.34}, "broken_bonds_angstrom": {"Al137–O241": 2.34, "Al160–O200": 3.05}}, {"eV_higher": 1.94, "net_spin_moment_mu_B": 0, "new_bonds_angstrom": {"O205–H251": 0.99}, "broken_bonds_angstrom": {"Al128–O241": 2.37}}, {"eV_higher": 2.05, "net_spin_moment_mu_B": 0, "new_bonds_angstrom": {"O55–Al160": 1.76, "O115–Al126": 2.09, "O223–H251": 0.99}, "broken_bonds_angstrom": {"O55–Al125": 2.59, "Al138–O183": 2.87, "Al160–O223": 2.76}}, {"eV_higher": 2.32, "net_spin_moment_mu_B": 0, "new_bonds_angstrom": {"O115–Al126": 2.16, "Al133–O232": 1.85, "O195–H251": 0.98}, "broken_bonds_angstrom": {"Al124–O232": 2.69, "Al133–O195": 2.4}}, {"eV_higher": 2.59, "net_spin_moment_mu_B": 0, "new_bonds_angstrom": {"Al128–O195": 1.91, "O240–H251": 1.01}, "broken_bonds_angstrom": {"Al128–O240": 2.46, "Al128–O241": 2.72}}]}, "charge 0": {"HSE06": [{"eV_higher": 0.11, "net_spin_moment_mu_B": 1, "new_bonds_angstrom": {"Al128–O195": 2.16, "Al128–H251": 1.81, "Al140–H251": 1.62}, "broken_bonds_angstrom": {"Al128–O241": 2.59}}], "r²SCAN": [{"eV_higher": 0.11, "net_spin_moment_mu_B": 1, "new_bonds_angstrom": {"Al128–O195": 2.17, "Al128–H251": 1.81, "Al140–H251": 1.62}, "broken_bonds_angstrom": {"Al128–O241": 2.59}}, {"eV_higher": 0.25, "net_spin_moment_mu_B": 1, "new_bonds_angstrom": {"O115–Al126": 2.11, "O119–Al160": 1.89, "Al128–H251": 1.73, "Al153–O209": 2.14, "Al160–H251": 1.66}, "broken_bonds_angstrom": {"Al160–O200": 2.93}}]}, "charge −1": {"HSE06": [{"eV_higher": 0.12, "net_spin_moment_mu_B": 0, "new_bonds_angstrom": {"O115–Al126": 2.1, "Al128–H251": 1.76, "Al160–H251": 1.69}}], "r²SCAN": [{"eV_higher": 0.06, "net_spin_moment_mu_B": 0, "new_bonds_angstrom": {"O115–Al126": 2.11, "Al128–H251": 1.76, "Al160–H251": 1.69}}, {"eV_higher": 0.11, "net_spin_moment_mu_B": 0, "new_bonds_angstrom": {"O115–Al126": 2.18, "Al128–Al160": 2.6, "Al140–H251": 1.57}, "broken_bonds_angstrom": {"Al128–O241": 2.64}}]}}, "run_times": ["r²SCAN relaxation in our DFT code, 47 runs (249 to 251 atoms): 68 to 1,222 s each on 16 vCPUs (AMD EPYC, AMD EPYC 9755, Intel Xeon, Intel Xeon 6975P-C).", "search of the defect's forms with the learned potential PET-MAD, 6 runs (249 to 251 atoms): 168 to 436 s each on 16 vCPUs (AMD EPYC, Intel Xeon).", "r²SCAN single point with a search for lower states in our DFT code, 7 runs (249 to 251 atoms): 200 to 490 s each on 16 vCPUs (AMD EPYC, Intel Xeon).", "r²SCAN rough single points on the proposed forms in our DFT code, 15 runs (249 to 251 atoms): 51 to 254 s each on 16 vCPUs (AMD EPYC, AMD EPYC 9755, Intel Xeon, Intel Xeon 6975P-C).", "r²SCAN relaxation in our DFT code, 47 runs (249 to 250 atoms): 13 to 32 s each on one H100.", "relaxations with a learned potential, and not DFT, 21 runs (249 to 251 atoms): 5 to 21 s each on one shared H100.", "HSE06 relaxation in our DFT code, 7 runs (249 to 251 atoms): 497 to 1,172 s each on 16 vCPUs (AMD EPYC, Intel Xeon, Intel Xeon 6975P-C).", "HSE06 single point with a search for lower states in our DFT code (250 atoms): 50 s on one H200.", "HSE06 relaxation in our DFT code, 4 runs (249 to 251 atoms): 683 to 2,496 s each on 32 vCPUs (AMD EPYC, Intel Xeon).", "HSE06 single point with a search for lower states in our DFT code, 10 runs (249 to 250 atoms): 48 to 65 s each on one H100.", "r²SCAN single point with a search for lower states in our DFT code, 8 runs (249 to 250 atoms): 15 to 21 s each on one H100.", "HSE06 relaxation in our DFT code, 10 runs (249 to 250 atoms): 19 to 36 s each on one H100.", "HISS single point with a search for lower states in our DFT code, 6 runs (249 to 250 atoms): 70 to 92 s each on one H100.", "HISS single point with a search for lower states in our DFT code (250 atoms): 88 s on one H200.", "HISS single point with a search for lower states in our DFT code, 2 runs (249 atoms): 1,162 to 2,075 s each on 32 vCPUs (AMD EPYC, Intel Xeon).", "TASK single point with a search for lower states in our DFT code, 6 runs (249 to 250 atoms): 15 to 24 s each on one H100.", "TASK single point with a search for lower states in our DFT code, 3 runs (249 to 250 atoms): 205 to 670 s each on 16 vCPUs (AMD EPYC, Intel Xeon).", "r²SCAN displacements of hydrogen in our DFT code (250 atoms): 949 s on 16 vCPUs (Intel Xeon 6975P-C).", "HSE06 single point with a search for lower states in our DFT code, 3 runs (251 atoms): 1,987 to 3,057 s each on 32 vCPUs (AMD EPYC 9755)."]}